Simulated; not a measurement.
{"formula": "K2U3WO12", "space_group": "P-1", "property": "band gap", "method": {"name": "HSE06, without phonons or spin–orbit coupling", "program": "dft", "known_error": "We have no test on such magnets, and in our tests on four magnetic dioxides of actinides HSE06 missed the measured gap by 0.3 eV on average."}, "notes": ["Spin–orbit coupling, which is left out, splits a partly filled f shell, and may change this gap markedly.", "Coordinates of k are in the reciprocal axes of the conventional cell.", "The remaining notes are on the crystal's structure and ground state.", "The ground state's moments on uranium are the spins alone, without the orbital moments that spin–orbit coupling brings. The real moments on uranium, and their order, may be quite different, or they may vanish.", "r²SCAN+U can choose the wrong magnetic order, or give one to a crystal that really has none.", "With a U, an order of the d orbitals can distort a crystal far more than it really does."], "caution": "The crystal's structure or ground state is in some doubt; see the notes after the results.", "structure": {"cell": {"a": 7.705, "b": 7.716, "c": 7.73, "alpha": 61.49, "beta": 62.03, "gamma": 61.12}, "sites": [["K", "2i", 0.1853, 0.4663, 0.6899], ["U", "1a", 0, 0, 0], ["U", "1e", 0.5, 0.5, 0], ["U", "1f", 0.5, 0, 0.5], ["W", "1d", 0.5, 0, 0], ["O", "2i", 0.176, 0.6791, 0.0636], ["O", "2i", 0.1961, 0.0765, 0.6731], ["O", "2i", 0.2111, 0.0641, 0.0499], ["O", "2i", 0.4426, 0.2907, 0.9401], ["O", "2i", 0.4453, 0.3138, 0.3263], ["O", "2i", 0.4487, 0.9411, 0.286]], "relaxed_in": "r²SCAN+U (U = 1 eV on uranium and 3 eV on W)", "starting_structure": "a calculated one from the Alexandria database"}, "values": {"band_gap_eV": 2.86, "gap_type": "direct", "valence_top_at": "zone-boundary point k = (0.5, 0.5, 0.5)", "conduction_bottom_at": "zone-boundary point k = (0.5, 0.5, 0.5)", "least_direct_gap_eV": 2.86, "band_gap_with_spin_orbit_eV": null, "sizes_of_the_largest_moments_within_atomic_spheres_μB": {"U": 0.89}}, "ground_state": {"method": "r²SCAN+U", "program": "dft", "energy_above_hull_meV_per_atom": 77, "band_gap_eV": 1.53, "band_gap_with_spin_orbit_eV": 1.2, "magnetic_order": "ferrimagnetic"}, "notes_on_the_results": {"notes": ["Both edges belong to the spin of the positive moments.", "The valence bands are as high at the zone-boundary point k = (0.5, 0.5, 0), to within 0.01 eV.", "HSE06 with spin–orbit coupling isn't set up here for magnets. The change that the coupling makes in r²SCAN+U would leave a gap of 2.53 eV, but what it does to this partly filled shell there needn't hold in HSE06.", "The remaining notes are on the crystal's structure and ground state.", "The crystal's relaxation moved far from the starting structure.", "The crystal's relaxation began in space group R-3m with 18 atoms in the primitive cell, and didn't keep that symmetry.", "Its opposed U moments are equal, as in an antiferromagnet, and it counts as ferrimagnetic only because no symmetry relates their sites."]}, "run_times": {"this_property": ["HSE06 single point with band energies, 2 runs (18 atoms, 3×3×3 k-mesh, bands at 9 k-points, spin-polarised): 7.6 to 8.5 min each on 16 vCPUs (Intel Xeon).", "PBEsol+U single point, 2 runs (18 atoms, 12 k-points, spin-polarised): 29 s each on 4 vCPUs (Intel Xeon).", "PBEsol+U search for the lowest filling of the orbitals (18 atoms, 12 k-points, spin-polarised, light settings): 2.4 min on 4 vCPUs (Intel Xeon).", "Together these used 4.5 vCPU-hours."]}}